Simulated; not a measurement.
{"formula": "TiNbSbO6", "space_group": "P-1", "property": "electronic permittivity and Born charges", "method": {"name": "HSE06 perturbation theory, with the ions held, on the structure from r²SCAN", "program": "dft", "known_error": "In our tests of HSE06 on 19 crystals without moments, the electronic permittivity was typically 2% from the measured one, and at worst 35% too low."}, "notes": ["The indices and the reflectance, at normal incidence, hold well below the gap and above the vibrations, and the polarisability is by Clausius and Mossotti's relation. A single permittivity is a mean over directions, and the single index and the reflectance follow from the mean electronic permittivity. The principal indices are listed lowest first, and the birefringence is their spread.", "Tensors have x along a and y in the plane of a and b, and a Born tensor is that of the atom at its site's listed position, with a row for each direction of the field. An element's sites are numbered in the structure's order.", "The structure's stability wasn't tested in HSE06.", "The values leave out spin–orbit coupling.", "The remaining notes are on the crystal's structure and ground state.", "The gap in r²SCAN is typically 20 to 30% too narrow, by our tests."], "structure": {"cell": {"a": 4.847, "b": 5.523, "c": 8.641, "alpha": 91.48, "beta": 106.28, "gamma": 90.81}, "sites": [["Ti", "2i", 0.0691, 0.3227, 0.152], ["Nb", "2i", 0.4107, 0.1816, 0.848], ["Sb", "2i", 0.3011, 0.7439, 0.5014], ["O", "2i", 0.0952, 0.9237, 0.7768], ["O", "2i", 0.1754, 0.4317, 0.7751], ["O", "2i", 0.2211, 0.6531, 0.0603], ["O", "2i", 0.3397, 0.1536, 0.0622], ["O", "2i", 0.3501, 0.4164, 0.3616], ["O", "2i", 0.4852, 0.0853, 0.6358]], "relaxed_in": "r²SCAN", "starting_structure": "a calculated one from the Materials Project"}, "values": {"electronic_permittivity": 5.38, "refractive_index": 2.32, "principal_refractive_indices": [2.265, 2.301, 2.392], "birefringence": 0.127, "reflectance_below_the_gap": 0.158, "electronic_polarisability_Å3_per_formula_unit": 15.7, "electronic_permittivity_tensor": [[5.24, 0.14, 0.01], [0.14, 5.51, 0.23], [0.01, 0.23, 5.39]], "born_charges_e": [{"site": "Ti", "mean": 6.1, "tensor": [[6.53, 0.43, -0.11], [-0.01, 6.02, 0.35], [0.03, 0.35, 5.73]]}, {"site": "Nb", "mean": 7.03, "tensor": [[7.34, 0.17, 0.03], [0.65, 6.8, 0.44], [0.04, 0.1, 6.96]]}, {"site": "Sb", "mean": 4.2, "tensor": [[3.41, -0.02, -0.04], [-0.02, 4.77, 0.27], [-0.09, 0.49, 4.41]]}, {"site": "O1", "mean": -2.94, "tensor": [[-3.0, -1.98, 0.36], [-2.27, -4.0, 0.27], [0.21, 0.13, -1.81]]}, {"site": "O2", "mean": -2.78, "tensor": [[-2.8, 1.65, -0.44], [2.03, -3.68, 0.44], [-0.38, 0.36, -1.86]]}, {"site": "O3", "mean": -2.97, "tensor": [[-3.67, -1.42, -1.33], [-1.21, -2.33, -0.34], [-1.39, -0.16, -2.9]]}, {"site": "O4", "mean": -2.95, "tensor": [[-3.39, 1.16, 1.36], [0.88, -2.25, -0.12], [1.35, 0.09, -3.22]]}, {"site": "O5", "mean": -2.79, "tensor": [[-2.2, 0.26, -1.18], [0.91, -2.63, -0.67], [-1.16, -0.66, -3.54]]}, {"site": "O6", "mean": -2.9, "tensor": [[-2.22, -0.26, 1.35], [-0.96, -2.7, -0.62], [1.4, -0.71, -3.77]]}]}, "ground_state": {"method": "r²SCAN", "program": "dft", "energy_above_hull_meV_per_atom": 7, "magnetic_order": "none"}, "run_times": {"this_property": ["HSE06 single point (18 atoms, 24 k-points): 10 s on 16 vCPUs (AMD EPYC).", "HSE06 DFPT permittivity and Born charges with their ground state (18 atoms, 24 k-points, further k-points of its own for the field's response): 4.5 min on 16 vCPUs (Intel Xeon).", "Together these used 75 vCPU-minutes."]}}